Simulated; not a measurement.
{"formula": "SrZn2As2", "space_group": "P-3m1", "property": "point defect", "of": {"defect": "Tb on Sr's site"}, "method": {"name": "HSE06 supercell at one k-point, with the atoms held where r²SCAN left them after a search in PBEsol, and corrected for its size, with the 4f electrons of Tb held in the core, as many as Tb³⁺ has", "program": "VASP 6.6.1, with our DFT code for the band gap and the permittivities, and pydefect 0.10.1 for the correction", "known_error": "This sort of defect wasn't checked systematically, but donors' levels deeper than 0.1 eV were 0.3 eV from measured ones on average, and anion vacancies' 0.5 eV; any level at which the 4f shell of Tb gains or loses an electron is missing, and so is any charge that needs one."}, "notes": ["Charges from +1 to −1 were calculated, in a supercell of 50 atoms whose images lie 10.3 Å apart. There, at one mean-value k-point, away from Γ, VASP relaxed ten defect structures with PBEsol, and then, with r²SCAN, the best at each charge that the defect held. A relaxation stops, often at its first step in the second functional, once it is predicted to gain under 4 meV more in the first or 8 meV in the second, and that gain is counted. One that runs out of steps may have up to 50 meV left. The size correction (after Kumagai and Oba) uses a static permittivity of 17 to 20 by axis.", "Only the nearest neighbours are listed, so longer bonds may be left out.", "A shallow level's depth isn't the hybrid's own, since the model takes its mass and permittivity from the study in r²SCAN."], "caution": "Some of these results are doubtful; see the notes after them.", "structure": {"cell": {"a": 4.214, "c": 7.271}, "sites": [["Sr", "1a", 0, 0, 0], ["Zn", "2d", "1/3", "2/3", 0.3713], ["As", "2d", "1/3", "2/3", 0.7278]], "relaxed_in": "r²SCAN", "starting_structure": "a calculated one from the Materials Project"}, "values": {"host_band_gap_eV": 1.14, "stable_charges": [1, 0], "transition_levels": [{"charges": "+1/0", "above_valence_band_eV": 1.14, "below_conduction_band_eV": 0.0, "kind": "shallow donor"}]}, "ground_state": {"method": "r²SCAN", "program": "our DFT code", "energy_above_hull_meV_per_atom": 0, "magnetic_order": "none"}, "notes_on_the_results": {"notes": ["VASP then ran HSE06 on two of the defect's structures and on the perfect cell, with the atoms held. Those are the states that were stable in r²SCAN or might become so, and the hybrid hasn't tested any other charge. The valence-band top is the perfect cell's highest level, moved by r²SCAN's step from its k-point to the true top, and the gap of 1.1 eV is HSE06's by our DFT code.", "As the Fermi level rises through the gap, the defect's charge goes from +1 to 0. (+1/0) is shallow: no deeper state of its electron was found, and a hydrogen-like model with a calculated band mass of 0.18 free-electron masses binds it by under 0.01 eV. No negative state was found to be stable in the gap.", "Counting from the valence-band top, the study from r²SCAN's energies, in the same gap, has (+1/0) shallow, under 0.01 eV from the conduction-band bottom by a hydrogen-like model.", "At a charge of +1, it has 6 As at 3.00 to 3.09 Å and 6 Zn at 3.61 Å, where Sr had 6 As at 3.14 Å and 6 Zn at 3.63 Å.", "The 4f electrons of Tb are held in the core, so any band edge, level or trapping that they would bring is left out. At a charge of −1 the extra electrons spread widely from each of the search's usual starting structures that settled in PBEsol, whose conduction band lies too low. So four distorted starting structures were relaxed again at a k-point where that band lies 0.09 eV higher. None gave a settled structure with those electrons localised in the gap. A DX centre isn't ruled out.", "The remaining notes are on the crystal's structure and ground state.", "Learned potentials relaxed some other structures of this formula and put them higher, and DFT didn't calculate them, so one may still be lower.", "At its size, the gap in r²SCAN is typically 20 to 40% too narrow, by our tests, and can be under half the real one."]}, "run_times": {"this_property": ["Our DFT code, r²SCAN single point (5 atoms, 144 k-points): 5 s on 4 vCPUs (Intel Xeon 6975P-C).", "Our DFT code, HSE06 single point with band energies (5 atoms, 196 k-points, bands at 2 k-points): 94 s on 16 vCPUs (AMD EPYC 7R43).", "Our DFT code, r²SCAN single point with band energies (5 atoms, 196 k-points, bands at 4 k-points): 3 s on 4 vCPUs (Intel Xeon 6975P-C).", "Our DFT code, r²SCAN DFPT Γ-point phonons, permittivity and Born charges with their ground state (5 atoms, 375 k-points, further k-points of its own for the field's response): 43 s on 16 vCPUs (AMD EPYC).", "pydefect, finite-size charge corrections, 11 runs: 2 to 5 s each on 4 vCPUs, summing to 38 s.", "Its runs, timed or not, include those on the perfect crystal, and the semilocal search for the defect's structures."]}}